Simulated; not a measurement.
{"formula": "LaIr2P", "space_group": "P6_222", "property": "Mössbauer parameters", "of": {"nucleus": "193Ir"}, "method": {"name": "r²SCAN", "program": "dft", "known_error": "These runs use's own PAW data, which differ from the ground state's."}, "notes": ["Spin–orbit coupling is left out, which can move the gradients at and beside Ir. In our tests it moved some heavy elements' by next to nothing, and Bi's in Bi₂Se₃ by over half."], "structure": {"cell": {"a": 6.065, "c": 7.085}, "sites": [["La", "3c", 0.5, 0, 0], ["Ir", "6i", 0.13, 0.26, 0], ["P", "3d", 0.5, 0, 0.5]], "relaxed_in": "r²SCAN", "starting_structure": "a calculated one, made by putting other elements into a structure from the Materials Project or the Crystallography Open Database and relaxing it with the learned potential PET-OMat"}, "values": {"sites": {"Ir": {"isomer_shift_mm_per_s": 0.52, "quadrupole_splitting_mm_per_s": 4.72, "Vzz_1e21_V_per_m2": 30.0, "asymmetry": 0.36, "Vzz_axis": "at 75° to its shortest bond (to P)"}}}, "ground_state": {"method": "r²SCAN", "program": "dft", "energy_above_hull_meV_per_atom": 0, "magnetic_order": "none"}, "notes_on_the_results": {"notes": ["The parameters are for atoms at rest. Velocities are for the γ ray of 73 keV. The splitting has the sign of eQVzz, for the ground level's tabulated quadrupole moment Q of +751 mb (Stone, IAEA, INDC(NDS)-0833, 2021).", "By Löwdin's projections in the DFT code, Ir's d orbitals hold 8.05 electrons, and dxy + dx²−y² − (dxz + dyz)/2 − dz² is −0.34, with z along the axis of Vzz. These counts move charge from anions to cations, so they compare only between sites with like neighbours, and to about 0.03 electron. A positive imbalance makes Vzz more positive, but uneven p orbitals, which aren't counted, often outweigh it.", "The isomer shift is against Ir metal, from the density at the nucleus by a straight line that is fitted to the measured shifts of 7 sites. So few sites make the known error itself unsure, and five of them are complex ions, which we calculated in salts of our own choice."]}, "run_times": {"this_property": ["r²SCAN single point with electric field gradients (12 atoms, 1,089 k-points): 1.8 min on 4 vCPUs (Intel Xeon).", "r²SCAN single point with electric field gradients on a coarser k-mesh as a check (12 atoms, 448 k-points): 44 s on 4 vCPUs (Intel Xeon).", "r²SCAN single point (12 atoms, 448 k-points): 35 s on 4 vCPUs (AMD EPYC).", "Together these used 12 vCPU-minutes."]}}